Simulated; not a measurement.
{"formula": "Ba3O2At2", "space_group": "C2/m", "property": "refractive index and optical absorption", "method": {"name": "r²SCAN with spin–orbit coupling, by independent particles, with the shift that would give HSE06's gap without the coupling, and without excitons, local fields or phonons", "program": "dft", "known_error": "In our tests it missed 15 measured gaps of compounds of Tl, Pb or Bi by 0.4 eV on average, mostly too low, and eight refractive indices were 4% too high."}, "notes": ["Each transition is smeared by 0.1 eV, which limits how well an onset is placed.", "The remaining notes are on the crystal's structure and ground state.", "Nearly all the compounds of At from which the hull is built are copies of like elements' compounds, so a missing competing phase is likelier than usual.", "Spin–orbit coupling, left out unless a result names it, is strong in At. In our r²SCAN tests it raised four astatides' formation energies by 0.2 eV per At atom, lowered KAtF₄'s by as much, and narrowed the astatides' gaps by up to 0.9 eV.", "The gap in r²SCAN+rVV10 is typically 20 to 30% too narrow, by our tests."], "values": {"refractive_index_at_long_wavelengths": 2.01, "electronic_permittivity": 4.06, "refractive_index_at_589_nm": 2.09, "refractive_index_at_589_nm_by_polarisation": {"perpendicular to the bc plane": 2.02, "along b": 2.09, "along c": 2.15}, "birefringence_at_long_wavelengths": 0.102, "birefringence_at_589_nm": 0.123, "abbe_number": 19, "onset_of_direct_absorption_at_1_per_μm_eV": 3.45, "onset_above_band_gap_eV": 0.09, "onset_of_direct_absorption_at_10_per_μm_eV": 4.47, "direct_absorption_at_589_nm_per_μm": 0, "efficiency_of_an_ideal_solar_cell_0.5_μm_thick_by_direct_absorption_percent": 1.5}, "structure": {"cell": {"a": 14.31, "b": 4.398, "c": 9.049, "beta": 124.44}, "sites": [["Ba", "2a", 0, 0, 0], ["Ba", "4i", 0.1969, 0, 0.7916], ["O", "4i", 0.1954, 0, 0.0678], ["At", "4i", 0.4204, 0, 0.637]], "relaxed_in": "r²SCAN+rVV10", "starting_structure": "a guess, made by putting other elements into another crystal's structure, with its cell estimated from like compounds, by learned potentials and a fit to DFT's volumes"}, "ground_state": {"method": "r²SCAN+rVV10", "program": "dft", "energy_above_hull_meV_per_atom": 22, "magnetic_order": "none"}, "notes_on_the_results": {"notes": ["Every transition is moved up by 0.73 eV, which without the coupling would make the least direct gap 3.55 eV, as in HSE06. The coupling narrows r²SCAN's least direct gap by 0.19 eV, to 2.64 eV, which the shift makes 3.37 eV. The band gap is taken as 3.37 eV too, since the change in r²SCAN's would leave the one in HSE06 at 3.38 eV, above that direct gap.", "Some polarisation reaches 1 per μm at 3.39 eV, and at 3.56 eV all of them do, a spread of 0.17 eV. The first polarisation lies at 24° from c and the last along b, 90° apart.", "Up to 10 eV, the mean ε₂, smoothed by 0.1 eV, has a peak of 6.1 at 6.8 eV.", "Without the coupling, by the same functional and shift, absorption would reach 1 per μm at 3.68 eV, which is 0.28 eV above its band gap of 3.40 eV; the spread between polarisations would be 0.74 eV; the index at 589 nm would be 2.05; the Abbe number would be 22.4; a film's efficiency would be 0.6%.", "HSE06's own gap with the coupling is 3.03 eV, where this spectrum takes 3.37."]}, "run_times": {"this_property": ["r²SCAN single point, 2 runs (7 atoms): 13 s (48 k-points) and 30 s (160 k-points) on 4 vCPUs (Intel Xeon).", "r²SCAN single point with band energies, 2 runs (7 atoms, 48 k-points): 20 s (bands at 29 k-points) and 41 s (bands at 90 k-points) on 4 vCPUs (Intel Xeon).", "HSE06 single point with band energies (7 atoms, 54 k-points, bands at 6 k-points): 28 s on 16 vCPUs (Intel Xeon).", "r²SCAN+SOC single point with band energies (7 atoms, 48 k-points, with a search for the band edges over many further k-points): 3.4 min on 16 vCPUs (Intel Xeon).", "r²SCAN+SOC single point with independent-particle optics (7 atoms, 72 k-points, 1,944-point k-mesh for the optics, 112 empty bands): 22 min on 32 vCPUs (Intel Xeon).", "r²SCAN single point with independent-particle optics (7 atoms, 72 k-points, 1,944-point k-mesh for the optics, 56 empty bands): 6.9 min on 16 vCPUs (Intel Xeon).", "r²SCAN single point with independent-particle optics (7 atoms, 81 k-points, 56 empty bands, k·p interpolation between the k-points): 6.0 min on 4 vCPUs (Intel Xeon).", "Together these used 15 vCPU-hours."]}}